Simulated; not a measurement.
{"formula": "HfNi2Zn3", "space_group": "P6/mmm", "property": "relaxed structure and formation energy", "method": {"name": "r²SCAN", "program": "dft", "known_error": "On alloys and other crystals with few anions or none in our tests, it missed measured formation enthalpies by 0.05 eV per atom and volumes by 1.5% on average. Its competing phases and elements may have used any of our builds. Put on one zero, their energies agreed within 0.13 meV per atom in nine of ten, but about one magnetic run in fifty ended in another state."}, "notes": ["A learned potential took the relaxation's first steps, and DFT finished it. No distortion of lower symmetry was looked for, except any that an order of spins or orbitals brings, so the crystal may be unstable against one.", "The values with spin–orbit coupling rest on a further run, with no atom moved. All the others leave it out.", "The hull is built from a list of measured and predicted phases of these elements, in the same method. Most of those were relaxed by a learned potential and then loosely by DFT, which in a few left the potential's cell as it was.", "In our tests the cohesive energies of 22 transition metals missed by 0.4 eV per atom on average, and a compound carries its elements' errors in proportion.", "The states at the Fermi level are averaged over about 0.1 eV.", "The formation energy is relative to hcp Hf, ferromagnetic fcc Ni and hcp Zn.", "Our list of phases has no other structure of this formula, so none was compared."], "values": {"formation_energy_eV_per_atom": -0.322, "energy_above_hull_meV_per_atom": 13, "cohesive_energy_eV_per_atom": 3.67, "band_gap_eV": 0.0, "states_at_fermi_level_per_eV_per_atom": 0.69, "unenhanced_sommerfeld_coefficient_mJ_per_K2_per_mol_of_atoms": 1.62, "density_g_per_cm3": 9.86, "volume_Å3_per_atom": 13.81, "magnetic_order": "none", "formation_energy_with_spin_orbit_eV_per_atom": -0.322, "band_gap_with_spin_orbit_eV": 0.0, "states_at_fermi_level_with_spin_orbit_per_eV_per_atom": 0.69, "dimensions_of_bonding": 3, "is_polar": false, "nearest_neighbours_Å": {"Zn–Zn": 2.42, "Ni–Zn": 2.47, "Hf–Ni": 2.8}, "neighbours": {"Hf": "6 Ni at 2.80 Å and 12 Zn at 3.16 Å", "Ni": "6 Zn at 2.47 Å, 3 Hf at 2.80 Å and 3 Ni at 2.80 Å", "Zn": "4 Zn at 2.42 Å, 4 Ni at 2.47 Å and 4 Hf at 3.16 Å [icosahedron]"}, "lowest_mixture_of_other_formulas": [{"formula": "Ni16Zn53", "space_group": "Cmce", "share_of_atoms": 0.434, "formation_energy_eV_per_atom": -0.201, "structure_is_from": "the Materials Project"}, {"formula": "HfNiZn", "space_group": "P-62m", "share_of_atoms": 0.302, "formation_energy_eV_per_atom": -0.44, "structure_is_from": "Alexandria"}, {"formula": "HfNi2Zn", "space_group": "P6_3/mmc", "share_of_atoms": 0.264, "formation_energy_eV_per_atom": -0.435, "structure_is_from": "OQMD"}], "energy_above_that_mixture_meV_per_atom": 13}, "structure": {"cell": {"a": 4.85, "c": 4.067}, "sites": [["Hf", "1a", 0, 0, 0], ["Ni", "2c", "1/3", "2/3", 0], ["Zn", "3g", 0.5, 0, 0.5]], "relaxed_in": "r²SCAN", "before_relaxation": {"source": "a calculated one from the Alexandria database", "space_group": "P6/mmm", "cell": {"a": 4.902, "c": 4.129}, "sites": [["Hf", "1a", 0, 0, 0], ["Ni", "2c", "1/3", "2/3", 0], ["Zn", "3g", 0.5, 0, 0.5]]}}, "notes_on_the_results": {"notes": ["No lower state came from starting with parallel or opposed spins."]}, "run_times": {"relaxation_and_ground_state": ["The learned potential PET-OMat, first guess at the structure, which DFT may not use (6 atoms): 8 s on 4 vCPUs (AMD EPYC).", "r²SCAN single point, 16 runs: from 10 s (6 atoms, 576 k-points, light settings) to 26 s (6 atoms, 576 k-points, spin-polarised, light settings) on 4 vCPUs, summing to 4.1 min.", "r²SCAN single point, 2 runs (12 atoms, spin-polarised, light settings): 13 s (288 k-points) and 17 s (384 k-points) on 16 vCPUs (AMD EPYC).", "r²SCAN relaxation (6 atoms, 576 k-points, 5 steps): 9 s on 4 vCPUs (Intel Xeon).", "r²SCAN single point with band energies (6 atoms, 640 k-points, bands at 224 k-points): 13 s on 4 vCPUs (AMD EPYC).", "r²SCAN single point with density of states (6 atoms, 252 k-points, 2,016-point k-mesh for the density of states): 12 s on 4 vCPUs (AMD EPYC).", "r²SCAN+SOC single point with density of states (6 atoms, 252 k-points, 2,016-point k-mesh for the density of states): 15 s on 16 vCPUs (AMD EPYC).", "Together these used 31 vCPU-minutes."]}}